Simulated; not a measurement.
{"defect": "a vacancy of O", "passivant": "2 F", "place": "6.4 Å into the amorphous In₃GaZn₂O₈ from interface 1, amorphous In₃GaZn₂O₈ under amorphous HfO₂", "stack": "amorphous HfO₂ on amorphous In₃GaZn₂O₈", "series": ["the passivants of one O vacancy (at O65, a vacancy of O) in a stack of amorphous HfO₂ on amorphous In₃GaZn₂O₈, by the passivant", "2 F at the O vacancy of amorphous In₃GaZn₂O₈ in a stack of amorphous HfO₂ on amorphous In₃GaZn₂O₈, by its depth at interface 1, amorphous In₃GaZn₂O₈ under amorphous HfO₂", "2 F, at the vacancy that O65 leaves in a stack of amorphous HfO₂ on amorphous InGa₃Zn₂O₈, and in stacks made from the same glass, by the channel's share of In among In and Ga"], "model": "The clean cell has 260 atoms and is 11.0 × 11.0 Å in the plane. It repeats 14 Å of amorphous In₃GaZn₂O₈ and 12 Å of amorphous HfO₂, with no vacuum. The periodic stack has 14 Å of amorphous In₃GaZn₂O₈ and 12 Å of amorphous HfO₂, with two abrupt interfaces and no hydrogen. Both glasses were melted and quenched together, with walls to keep their cations from mixing, on the learned potential NEP89, and then annealed on the learned potential PET-MAD, while a restraint kept the layers from polarising along the normal. This one was chosen from 8 that r²SCAN relaxed, by their energies, gaps, built-in fields and odd coordinations. It was quenched as InGaZnO₄, and In then replaced half of the Ga, evenly in depth and on the sites with more neighbours. r²SCAN aged it by keeping whichever of 812 local disturbances lowered it, and relaxed its atoms and its period at a fixed area. The glass rearranged on that replacement, with atoms moving by up to 2.3 Å, so a site may have other neighbours than in the InGaZnO₄ stack. The disorder of so small a cell leaves a built-in field of about 0.4 V/nm in the amorphous In₃GaZn₂O₈, in r²SCAN. It is one model of many possible local structures.", "method": "Plane-wave PAW DFT in our DFT code, with waves that fade out about a cutoff of 510 eV and end at 561, the one k-point (¼, ¼, ¼) and 0.01 eV of Gaussian smearing. The meta-GGA r²SCAN and the screened hybrid HSE06 each relaxed all the atoms, at a fixed lattice. The learned potential PET-MAD, which knows no charge, relaxed 54 starts of the bare defect and 58 with the passivant, and proposed their forms. Rough neutral single points, and then the relaxed states' orbitals, suggested which charges could be stable with the Fermi level between about -0.3 and 2.5 eV on HSE06's scale below. No charge past ±4 was tried, nor past ±2 in a cell that differs from the clean one only by an O atom or an added H. r²SCAN relaxed the likeliest forms, and any that were built by rule, with the charge +2, +1 or 0 when bare and +2, +1 or 0 with the passivant. In each charge that the bare defect or the passivated one held, it also relaxed any new form among the lowest two that another learned potential found from those forms and 32 or more distortions. For the bare and the passivated defect that search had two rounds, whose starts and forms are counted together, repeats included. The second had more and other distortions, and handed up to twice as many forms to r²SCAN. HSE06 relaxed the lowest of them, and further starts. Each charge's lowest state was then solved again with a free spin and a search for lower electronic states. A charge counts only if it stays at the defect, and its periodic images are removed by this study's own solution of Komsa and Pasquarello's model for layered dielectrics. The single points are only of the charges that HSE06 holds. So small a cell can't show a shallow level. A layer's band edges are calculated apart, in the same functional on a k-mesh, and lined up by the potential at its inner atoms. They are the bulk material's, and lack a thin layer's confinement, though a monolayer's are those of the lone sheet. A crystal's have r²SCAN's shift from spin–orbit coupling, which nothing else has, and a glass's lie in the tails of its bands. No energy has vibrations or temperature.", "known_errors": "Against 10 measured activation energies of H₂'s reaction with dangling bonds and of the H's loss, with zero-point terms, HSE06 was 0.35 eV off on average (16% of their size). That missed our marks, but beat predicting no change between like cases. The others' mean misses were: HISS 0.36 eV (17%), r²SCAN 0.39 eV (18%). At the Si and Ge of a channel, its barriers counted from H₂ in the gas were on average 0.33 eV too low (21%), and its energies to free an H atom 0.48 eV too high (18%). Some of the measured barriers count from H₂ dissolved in the oxide, which could move that first error by 0.1 eV (6%) either way. Those are all in Si, SiGe, SiC or SiO₂, and no other material's, passivant's or step's energy was checked. r²SCAN's anharmonic X–H stretches were on average 2.6% from 12 measured ones, some of them on free surfaces. That failed our check, as it did no better between like cases than predicting no change. Against 10 measured levels of dangling bonds at Si and SiC under SiO₂, HSE06 was 0.58 eV off on average (28% of the gap). That failed our check, as it did no better between like cases than predicting no change. On Si its +1/0 levels were on average 0.31 eV too low (28%), and its 0/−1 levels 0.13 eV too high (12%). On SiC those of a C adatom over a second-layer C, which may not be the measured centre, were 2.01 eV too high (62%). Against 46 measured levels of main-group defects in bulk crystals, placed in the middle of such stacks' channels, HSE06 gave a value for 43, and was 0.13 eV off on average (7% of the gap). That missed our marks, but beat predicting no change between like cases. Against 24 measured levels of transition metals placed likewise, HSE06 was 0.18 eV off on average (13% of the gap). That passed our check. Against 9 measured levels in insulators, which are less surely assigned, HSE06 gave a value for 7, and was 0.54 eV off on average (8% of the insulator's calculated gap), mostly too low. That missed our marks, but beat predicting no change between like cases. Against 36 measured valence offsets at insulators, HSE06 was 0.73 eV off on average (36% of their size), mostly too low. That missed our marks, but beat predicting no change between like cases. HSE06's isotropic hyperfine couplings were a median of 22% from 9 measured ones. That missed our marks, but beat predicting no change between like cases. A 4×4 k-mesh moved r²SCAN's formation energies of seven defects by up to 0.03 eV (about 1%) in a stack on Si that is 12 Å wide, and a Si vacancy's by 0.18 eV (about 5%) in one of 11 Å. The search for forms had one round unless the method says two, and it can miss a lower one, above all in a glass. After one round, a harder search put some charge over 0.1 eV lower in r²SCAN in 18 of 70 random defects, by 0.55 eV on average (19% of those formation energies) and up to 1.3. After two, a third round did so in 8 of 50 others, by 0.47 eV on average (23% of those formation energies) and up to 1.0. A state with fewer than two unpaired electrons had our DFT code's light search for lower electronic states, and its standard one lowered none of 180 such states. In 139 defects, VASP's r²SCAN levels on the same structures differed by 0.02 eV on average (0.8% of the first layer's HSE06 gap). In 73 cases drawn at random, a wider search from another seed found a passivated form over 0.1 eV lower in r²SCAN for 21, by up to 3.44 eV (74% of its binding energy). In 69 cases, VASP's r²SCAN binding energy on the same structures differed by 0.03 eV on average (0.5%).", "notes": ["The lone interstitial: In HSE06's charge −1 it brings the new bonds In5–O260, In6–F261, In25–F261, In27–O240, In36–O222, Zn49–O99 and Hf144–O195. Charge +1 is lower in part of the gap, with holes in a new bond between two of the stack's anions beside the F. At the valence edge only the ion is used, since such a glass can trap holes in that way by itself.", "Bare: No vacancy was annealed. An ionic glass can close up around an ionised one, so charge +2 may reach lower forms, which would raise its levels. In two bulk cells of amorphous IGZO, anneals gained 0.5 to 0.9 eV, though much of that may have been the glass's own ageing.", "Bare: A level within about 1 eV of an edge of amorphous In₃GaZn₂O₈ may be that of a carrier which the glass traps by itself, beside the defect.", "Bare: At a level outside the gap of amorphous In₃GaZn₂O₈, one of the two charges would in time give its carrier to those bands. It stays at the defect here, since this thin cell's gap is wider or its own atoms hold it.", "With the passivant: Other charges were tried only in r²SCAN, which gave none that HSE06 took up. This cell can't show a shallow level."], "conventions": "Edges, levels and orbitals count from each functional's own valence edge of amorphous In₃GaZn₂O₈, where that layer comes nearest to the bare defect, though a lone interstitial inside that layer counts from the edge at its own place. A built-in field makes that edge vary with depth, which moves any energy that changes the charge. A binding energy is what it takes to remove the passivant, and a reaction energy is negative where passivation gives energy off. An energy at an edge or at mid-gap has the Fermi level there in amorphous In₃GaZn₂O₈, and each defect in its lowest held charge. Atoms keep their numbers in the clean stack, added ones follow those, and z runs across the layers. Each near atom is at its periodic image nearest the defect, so a bond may cross the cell's edge. An IAO charge is an atom's charge in our DFT code's intrinsic atomic orbitals.", "band_edges_eV": {"HSE06": {"amorphous In₃GaZn₂O₈": {"valence": 0.0, "conduction": 2.26}, "amorphous HfO₂": {"valence": -0.16, "conduction": 5.4}}, "HISS": {"amorphous In₃GaZn₂O₈": {"valence": 0.0, "conduction": 3.19}, "amorphous HfO₂": {"valence": -0.2, "conduction": 6.16}}, "TASK": {"amorphous In₃GaZn₂O₈": {"valence": 0.0, "conduction": 2.07}, "amorphous HfO₂": {"valence": -0.33, "conduction": 4.99}}, "r²SCAN": {"amorphous In₃GaZn₂O₈": {"valence": 0.0, "conduction": 1.18}, "amorphous HfO₂": {"valence": -0.26, "conduction": 4.19}}}, "binding_energy_eV": {"against 2 free F atoms": {"with both in charge 0": {"HSE06": 8.37, "HISS": 8.84, "r²SCAN": 8.97}, "at the valence edge": {"HSE06": 2.69, "HISS": 1.79, "r²SCAN": 5.27}, "at mid-gap": {"HSE06": 4.96, "HISS": 4.97, "r²SCAN": 6.45}, "at the conduction edge": {"HSE06": 7.22, "HISS": 8.16, "r²SCAN": 7.63}}, "against 2 separate atoms of interstitial F, as found at one place 5.4 Å into the amorphous In₃GaZn₂O₈": {"at the valence edge, with that as the fluoride ion": {"HSE06": 1.64, "r²SCAN": 1.62}, "at mid-gap, with that as the fluoride ion": {"HSE06": 1.64, "r²SCAN": 1.62}, "at the conduction edge, with that as the fluoride ion": {"HSE06": 1.64, "r²SCAN": 1.62}, "at mid-gap, with that in its lowest charge, which in HSE06 is +1": {"r²SCAN": 1.62}}}, "reaction_energy_at_mid-gap_eV": {"exchanging atoms with F₂ molecules": {"HSE06": -3.4, "HISS": -3.68, "r²SCAN": -4.74}, "from 2 HF, giving off H₂": {"HSE06": 2.41, "HISS": 2.41, "r²SCAN": 0.9}}, "effect on the gap of amorphous In₃GaZn₂O₈": {"bare, it has the charge +2 across the gap, as a fixed charge or an ionised donor; with the passivant, it is neutral across the gap": ["HSE06", "HISS", "r²SCAN"]}, "lowest_held_charges_as_the_Fermi_level_rises_through_that_gap": {"bare": {"HSE06": ["+2"], "HISS": ["+2"], "TASK": ["+2", "0"], "r²SCAN": ["+2"]}, "passivated": {"HSE06": ["0"], "HISS": ["0"], "r²SCAN": ["0"]}}, "charge_transition_levels_eV": {"bare": {"+2/+1, which are never the lowest together in HSE06": {"HSE06": 3.74, "HISS": 4.61, "TASK": 2.71, "r²SCAN": 2.63}, "+2/0": {"HSE06": 2.84, "HISS": 3.53, "TASK": 1.86, "r²SCAN": 1.85}, "+1/0, which are never the lowest together in HSE06": {"HSE06": 1.93, "HISS": 2.44, "TASK": 1.0, "r²SCAN": 1.08}}, "passivated": "No deep level was found."}, "agreement_of_the_functionals": {"spread_of_the_binding_energy_at_mid-gap": "1.49 eV, or 30% of HSE06's binding energy", "all_give_the_reaction_with_the_elements_one_sign": true, "all_give_one_effect_on_the_gap": true}, "bare_at_mid-gap_in_HSE06": [{"charge": "+2", "net_spin_moment_mu_B": 0, "atoms": [{"atom": "Ga17", "bonds_angstrom": {"O121": 1.803, "O245": 1.824, "O122": 1.853, "O236": 1.86}, "bond_angles_degrees": [96.3, 98.6, 104.1, 104.7, 125.3, 130.7], "iao_charge": 1.02, "iao_charge_in_the_clean_stack": 1.02}, {"atom": "In9", "bonds_angstrom": {"O121": 2.086, "O132": 2.113, "O83": 2.15, "O260": 2.17, "O250": 2.194, "O218": 2.291}, "iao_charge": 1.18, "iao_charge_in_the_clean_stack": 1.18}, {"atom": "In25", "bonds_angstrom": {"O245": 2.019, "O240": 2.067, "O66": 2.093, "O116": 2.276, "O69": 2.386}, "iao_charge": 1.24, "iao_charge_in_the_clean_stack": 1.22}, {"atom": "Zn48", "bonds_angstrom": {"O66": 1.93, "O80": 1.991, "O132": 1.998, "O90": 1.999}, "bond_angles_degrees": [82.8, 87.1, 87.7, 121.9, 127.0, 134.3], "iao_charge": 1.53, "iao_charge_in_the_clean_stack": 1.53}, {"atom": "Ga19", "bonds_angstrom": {"O251": 1.827, "O250": 1.84, "O104": 1.85, "O76": 1.915}, "bond_angles_degrees": [84.8, 98.3, 99.1, 118.4, 125.8, 126.9], "iao_charge": 1.04, "iao_charge_in_the_clean_stack": 1.0}, {"atom": "O121", "bonds_angstrom": {"Ga17": 1.803, "Zn59": 2.044, "In9": 2.086}, "bond_angles_degrees": [90.9, 131.3, 135.1], "iao_charge": -0.95, "iao_charge_in_the_clean_stack": -0.94}, {"atom": "In29", "bonds_angstrom": {"O185": 2.013, "O197": 2.092, "O251": 2.104, "O209": 2.179, "O211": 2.18}, "iao_charge": 1.25, "iao_charge_in_the_clean_stack": 1.22}, {"atom": "In34", "bonds_angstrom": {"O188": 2.019, "O114": 2.134, "O196": 2.153, "O115": 2.205, "O95": 2.277}, "iao_charge": 1.2, "iao_charge_in_the_clean_stack": 1.19}], "distances_across_the_defect_angstrom": {"In9–Zn48": 3.38, "Ga17–In25": 3.41, "Ga17–In9": 3.54, "In25–Zn48": 3.61, "Ga17–Zn48": 3.93, "In9–In25": 4.76}, "new_bonds_angstrom": {"Ga17–O121": 1.8, "In25–O69": 2.39, "In29–O209": 2.18, "Zn49–O99": 2.18}, "broken_bonds_angstrom": {"Ga19–O121": 3.44, "In29–O121": 3.4, "In34–O209": 3.01}, "largest_move_of_a_host_atom_angstrom": {"within 5 Å": 1.37, "beyond": 0.47}, "included_correction_for_periodic_images_eV": 0.09}], "passivated_in_HSE06": [{"charge": "0", "net_spin_moment_mu_B": 0, "atoms": [{"atom": "F261", "bonds_angstrom": {"In22": 2.178, "In25": 2.193}, "bond_angles_degrees": [127.1], "iao_charge": -0.58}, {"atom": "F262", "bonds_angstrom": {"Ga17": 1.999, "In9": 2.245, "In25": 2.267}, "bond_angles_degrees": [97.6, 101.1, 155.0], "iao_charge": -0.51}, {"atom": "Ga17", "bonds_angstrom": {"O236": 1.872, "O245": 1.885, "O122": 1.887, "O121": 1.936, "F262": 1.999}, "iao_charge": 1.05, "iao_charge_in_the_clean_stack": 1.02}, {"atom": "In9", "bonds_angstrom": {"O132": 2.102, "O260": 2.142, "O83": 2.231, "O250": 2.232, "F262": 2.245, "O121": 2.345, "O218": 2.379}, "iao_charge": 1.19, "iao_charge_in_the_clean_stack": 1.18}, {"atom": "In25", "bonds_angstrom": {"O245": 2.043, "O240": 2.115, "O66": 2.125, "F261": 2.193, "F262": 2.267, "O116": 2.288}, "iao_charge": 1.26, "iao_charge_in_the_clean_stack": 1.22}, {"atom": "Zn48", "bonds_angstrom": {"O66": 1.915, "O80": 1.976, "O132": 2.037, "O90": 2.039}, "bond_angles_degrees": [81.6, 84.8, 84.8, 122.8, 129.5, 135.5], "iao_charge": 1.53, "iao_charge_in_the_clean_stack": 1.53}, {"atom": "Ga19", "bonds_angstrom": {"O251": 1.804, "O250": 1.836, "O104": 1.856, "O76": 1.938}, "bond_angles_degrees": [83.7, 97.2, 105.9, 112.0, 123.1, 126.8], "iao_charge": 1.03, "iao_charge_in_the_clean_stack": 1.0}, {"atom": "O121", "bonds_angstrom": {"Ga17": 1.936, "Zn59": 2.195, "In29": 2.285, "In9": 2.345}, "bond_angles_degrees": [86.4, 88.6, 99.6, 108.0, 121.1, 140.8], "iao_charge": -0.91, "iao_charge_in_the_clean_stack": -0.94}], "distances_across_the_defect_angstrom": {"Ga17–In25": 3.22, "Ga17–In9": 3.28, "In25–Zn48": 3.35, "In9–Zn48": 3.39, "Ga17–Zn48": 3.93, "In9–In25": 4.41}, "new_bonds_angstrom": {"In9–F262": 2.24, "Ga17–O121": 1.94, "Ga17–F262": 2.0, "In22–F261": 2.18, "In25–F261": 2.19, "In25–F262": 2.27, "In29–O209": 2.17, "Zn47–O101": 2.09, "Zn49–O99": 2.21, "Zn59–O188": 2.27}, "broken_bonds_angstrom": {"Ga19–O121": 2.96, "In34–O209": 2.87, "Zn45–O68": 2.89, "Zn47–O188": 3.01}, "largest_move_of_a_host_atom_angstrom": {"within 5 Å": 0.79, "beyond": 0.44}, "included_correction_for_periodic_images_eV": -0.05, "near_atoms_angstrom": {"F262": [-0.21, -0.96, 0.45], "In25": [-1.18, 0.17, -1.26], "F261": [0.24, 1.8, -0.86], "Ga17": [1.6, -1.17, -0.37], "O245": [0.61, -0.6, -1.86], "O66": [-2.01, 0.99, 0.52], "Zn48": [-0.82, 0.81, 2.02], "O236": [2.72, 0.32, -0.25], "O80": [1.08, 1.23, 2.36], "O121": [2.0, -1.77, 1.43], "Zn59": [2.65, 0.29, 1.82], "In9": [-0.13, -2.5, 2.08], "O132": [-0.5, -0.78, 3.24], "O116": [-3.03, -1.15, -0.98], "Zn45": [2.62, 2.29, -0.45], "O83": [-2.25, -2.48, 1.37], "O122": [2.07, -2.8, -1.19], "O118": [-0.97, -3.18, -1.71], "O240": [-2.12, 0.29, -3.15], "O101": [1.53, 3.75, 0.19], "In22": [-0.07, 3.93, -1.2], "O260": [0.11, -4.18, 0.77], "O69": [-0.97, 3.04, -2.86], "O90": [-1.15, 1.73, 3.8], "O235": [-1.65, 4.19, 0.08], "In29": [4.19, -2.42, 1.49], "O250": [0.9, -3.0, 4.0], "Ga19": [2.46, -2.1, 4.33], "O218": [-1.38, -4.16, 3.25], "O104": [2.64, -0.31, 4.77], "O251": [3.76, -3.05, 3.52], "O76": [2.48, -2.35, 6.26]}}], "higher_forms_with_the_passivant": {"charge 0": {"HSE06": [{"eV_higher": 0.12, "net_spin_moment_mu_B": 0, "new_bonds_angstrom": {"In9–F262": 2.33, "Ga17–F262": 1.87, "In22–F261": 2.21, "In25–F261": 2.17, "In29–O209": 2.27, "Zn47–O101": 2.13}, "broken_bonds_angstrom": {"In34–O209": 2.64, "Zn47–O188": 2.76}}], "r²SCAN": [{"eV_higher": 0.04, "net_spin_moment_mu_B": 0, "new_bonds_angstrom": {"In9–F262": 2.31, "Ga17–F262": 1.86, "In22–F261": 2.24, "In25–F261": 2.23, "In29–O209": 2.23, "Zn47–O101": 2.06}, "broken_bonds_angstrom": {"In34–O209": 2.79, "Zn45–O68": 2.87, "Zn47–O188": 2.89}}, {"eV_higher": 0.48, "net_spin_moment_mu_B": 0, "new_bonds_angstrom": {"In4–F262": 2.24, "In9–F261": 2.32, "Ga17–F261": 1.87, "In25–F261": 2.4, "Zn48–F262": 2.0}}]}}, "charges_tried_and_not_held_with_the_passivant": {"r²SCAN": {"+2": "a hole lay in the stack's own filled states, wholly or in part", "+1": "a hole lay in the stack's own filled states, wholly or in part"}}, "run_times": ["r²SCAN relaxation in our DFT code, 50 runs (259 to 261 atoms): 135 to 1,860 s each on 16 vCPUs (AMD EPYC, AMD EPYC 9R45, Intel Xeon, Intel Xeon 6975P-C).", "search of the defect's forms with the learned potential PET-MAD, 6 runs (259 to 261 atoms): 228 to 1,194 s each on 16 vCPUs (AMD EPYC, Intel Xeon).", "r²SCAN single point with a search for lower states in our DFT code, 12 runs (259 to 261 atoms): 170 to 384 s each on 32 vCPUs (AMD EPYC, Intel Xeon).", "r²SCAN rough single points on the proposed forms in our DFT code, 11 runs (259 to 261 atoms): 43 to 311 s each on 16 vCPUs (AMD EPYC).", "relaxations with a learned potential, and not DFT, 14 runs (259 to 261 atoms): 7 to 18 s each on one shared H100.", "HSE06 relaxation in our DFT code, 5 runs (259 to 261 atoms): 23 to 36 s each on one H200.", "HSE06 single point with a search for lower states in our DFT code, 2 runs (260 to 261 atoms): 1,199 to 5,390 s each on 32 vCPUs (AMD EPYC, Intel Xeon).", "HSE06 relaxation in our DFT code, 3 runs (259 to 261 atoms): 315 to 1,049 s each on 32 vCPUs (AMD EPYC).", "HSE06 single point with a search for lower states in our DFT code, 4 runs (259 to 261 atoms): 60 to 111 s each on one H200.", "HISS single point with a search for lower states in our DFT code, 3 runs (259 to 261 atoms): 87 to 100 s each on one H100.", "HISS single point with a search for lower states in our DFT code (260 atoms): 1,479 s on 32 vCPUs (AMD EPYC).", "HISS single point with a search for lower states in our DFT code (259 atoms): 125 s on one H200.", "TASK single point with a search for lower states in our DFT code, 4 runs (259 to 260 atoms): 173 to 292 s each on 32 vCPUs (AMD EPYC).", "HSE06 relaxation in our DFT code, 4 runs (261 atoms): 31 to 53 s each on one H100.", "r²SCAN relaxation in our DFT code (260 atoms): 24 s on one H100.", "HSE06 single point with a search for lower states in our DFT code, 2 runs (261 atoms): 63 to 66 s each on one H100."]}